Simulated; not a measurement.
{"formula": "Mg6IrBi2", "space_group": "Immm", "property": "electric field gradients and quadrupole couplings", "method": {"name": "r²SCAN+rVV10", "program": "dft", "known_error": "These runs use's own PAW data, which differ from the ground state's."}, "notes": ["Spin–orbit coupling is left out, which can move the gradients at and beside Ir and Bi. In our tests it moved some heavy elements' by next to nothing, and Bi's in Bi₂Se₃ by over half."], "caution": "Some of these results are doubtful; see the notes after them.", "structure": {"cell": {"a": 4.599, "b": 6.968, "c": 14.02}, "sites": [["Mg", "4g", 0, 0.2047, 0], ["Mg", "8l", 0, 0.2671, 0.3558], ["Ir", "2b", 0, 0.5, 0.5], ["Bi", "4j", 0.5, 0, 0.3253]], "relaxed_in": "r²SCAN+rVV10", "starting_structure": "a calculated one from the Alexandria database"}, "values": {"sites": {"Mg1": {"Vzz_1e21_V_per_m2": -2.39, "asymmetry": 0.36, "isotope": "25Mg", "quadrupole_coupling_size_MHz": 11.5, "highest_NQR_line_MHz": 3.37}, "Mg2": {"Vzz_1e21_V_per_m2": -1.43, "asymmetry": 0.0, "isotope": "25Mg", "quadrupole_coupling_size_MHz": 6.87, "highest_NQR_line_MHz": 2.06}, "Ir": {"Vzz_1e21_V_per_m2": -22.5, "asymmetry": 0.37, "isotope": "191Ir", "quadrupole_coupling_size_MHz": 445, "highest_NQR_line_MHz": 227}, "Bi": {"Vzz_1e21_V_per_m2": 23.3, "asymmetry": 0.91, "Vzz_axis": "along c", "isotope": "209Bi", "quadrupole_coupling_size_MHz": 238, "highest_NQR_line_MHz": 36.9}}}, "ground_state": {"method": "r²SCAN+rVV10", "program": "dft", "energy_above_hull_meV_per_atom": 60, "magnetic_order": "none"}, "notes_on_the_results": {"notes": ["The gradients are for atoms at rest. Vzz is the tensor's principal value of largest size. A coupling is the size of eQVzz/h, for the isotope's tabulated quadrupole moment Q (Stone, IAEA, INDC(NDS)-0833, 2021, and for Bi arXiv:2503.19488). A site's number counts its element's sites in the structure's order.", "By Löwdin's projections in the DFT code, Bi's p orbital along the axis of Vzz holds 1.55 electrons, and the two across it 1.64 each on average. These counts move charge from anions to cations, so they compare only between sites with like neighbours, and to about 0.03 electron. In our tests an imbalance of under 0.2 electron followed the gradient poorly.", "The gradient at Ir is less sure than the known error says.", "At Mg1, Mg2 and Ir, a coarser mesh of k-points may change the gradient by up to a quarter, or by 0.04 × 10²¹ V/m² where it is small.", "Where the asymmetry is near 1, Vzz's sign and axis say little.", "The remaining notes are on the crystal's structure and ground state.", "Another structure of this formula, one from Alexandria in space group P-62m, lies 27 meV per atom below the crystal."]}, "run_times": {"this_property": ["r²SCAN+rVV10 single point with electric field gradients (9 atoms, 1,728 k-points): 5.2 min on 4 vCPUs (Intel Xeon).", "r²SCAN+rVV10 single point with electric field gradients on a coarser k-mesh as a check (9 atoms, 960 k-points): 1.9 min on 4 vCPUs (Intel Xeon).", "r²SCAN+rVV10 single point (9 atoms, 432 k-points): 17 s on 16 vCPUs (Intel Xeon).", "Together these used 33 vCPU-minutes."]}}